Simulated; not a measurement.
{"formula": "CaRh2IrC", "space_group": "P4/mmm", "property": "Bader charges", "method": {"name": "r²SCAN, with Bader's analysis of the density", "program": "our DFT code", "known_error": "In our tests on over 100 crystals, our DFT code's and VASP's mean charges of an element differed by 0.01 e in the median, and by about 0.3 e at most, in perchlorates, where our DFT code's match a calculation with all the electrons."}, "notes": ["A Bader charge is not an oxidation state: in a salt it's usually smaller, and in an alloy it also counts how the atoms share the space.", "Our own script averages the atoms' charges, and gives any maximum of the density on a bond between two like atoms of a non-metal or metalloid to those atoms.", "Electrons between the atoms, as in an electride, count as an atom's unless the density has a maximum there.", "The values leave out spin–orbit coupling."], "caution": "The crystal's structure or ground state is in some doubt; see the notes after the results.", "structure": {"cell": {"a": 4.185, "c": 4.061}, "sites": [["Ca", "1a", 0, 0, 0], ["Rh", "2e", 0, 0.5, 0.5], ["Ir", "1c", 0.5, 0.5, 0], ["C", "1d", 0.5, 0.5, 0.5]], "relaxed_in": "r²SCAN", "starting_structure": "a calculated one from the Alexandria database"}, "values": {"mean_charges_e": {"Ca": 1.33, "Rh": -0.11, "Ir": -0.27, "C": -0.84}, "mean_basin_volumes_Å3": {"Ca": 11.1, "Rh": 16.8, "Ir": 18.9, "C": 7.5}}, "ground_state": {"method": "r²SCAN", "program": "our DFT code", "energy_above_hull_meV_per_atom": 84, "magnetic_order": "ferromagnetic", "kind_of_order_is_decided_in_this_method": false}, "notes_on_the_results": {"notes": ["The remaining notes are on the crystal's structure and ground state.", "The magnetic order is undecided, since the lowest states are too close to rank with confidence. DFT often gives a metal weak moments that the real one lacks, so this one's may not be real."]}, "run_times": {"this_property": ["Our DFT code, r²SCAN single point with Bader charges (5 atoms, 1,152 k-points, spin-polarised): 2.0 min on 4 vCPUs (Intel Xeon)."]}}